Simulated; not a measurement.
{"formula": "MgAl2GeN4", "space_group": "I-42m", "property": "Seebeck coefficient against doping and temperature", "of": {"carriers": "electrons"}, "method": {"name": "Boltzmann equation at a constant relaxation time, on HSE06's bands with spin–orbit coupling, as our own script fitted them to its levels and r²SCAN's", "program": "The DFT code and BoltzTraP2 26.3.1", "known_error": "In our only tests with gaps over 1 eV in r²SCAN, on three oxides and TiCoSb, whose gaps reach 2.2 eV, it fell short of all 14 measured coefficients, typically by a third."}, "notes": ["BoltzTraP2 interpolated the bands from 297 k-points that symmetry leaves distinct, and misses further points near the edges by about 1 meV.", "Each mass is that of one parabolic band with as many electrons and the same conductivity or Seebeck coefficient.", "The values without an axis are for grains of all orientations side by side.", "While one sign of carrier conducts, the coefficient depends on how the relaxation time changes with energy, and not on its length. The second set of values has scattering in proportion to the density of states, which in doped crystals missed measurements by more, nearly always falling short, and sometimes had the wrong sign.", "Doping only moves the Fermi level in the static crystal's bands, which is crude at 10²¹ per cm³. Phonon drag and polarons are left out, and whether the crystal can be so doped or so heated isn't calculated.", "The remaining notes are on the crystal's structure and ground state.", "The gap in r²SCAN is typically 20 to 30% too narrow, by our tests."], "values": {"net_doping_per_cm3": [1e+18, 1e+19, 1e+20, 1e+21], "seebeck_coefficient_microvolt_per_K": {"300 K": [-444, -256, -113, -30], "600 K": [-563, -367, -187, -60], "900 K": [-625, -428, -238, -87]}, "seebeck_coefficient_with_scattering_by_density_of_states_microvolt_per_K": {"300 K": [-357, -173, -62, -17], "600 K": [-475, -282, -124, -35], "900 K": [-547, -351, -174, -54]}, "seebeck_coefficient_by_axis_microvolt_per_K": {"a": {"300 K": [-434, -247, -109, -30], "600 K": [-556, -360, -184, -60], "900 K": [-621, -424, -236, -87]}, "c": {"300 K": [-470, -280, -120, -31], "600 K": [-577, -380, -194, -60], "900 K": [-633, -436, -243, -86]}}, "conductivity_over_relaxation_time_1e18_per_ohm_m_s": {"300 K": [0.077, 0.76, 7.4, 66], "600 K": [0.073, 0.73, 7.2, 65], "900 K": [0.071, 0.71, 7.0, 64]}, "conductivity_over_relaxation_time_by_axis_1e18_per_ohm_m_s": {"a": {"300 K": [0.084, 0.82, 7.3, 63], "600 K": [0.075, 0.74, 7.1, 63], "900 K": [0.07, 0.7, 6.8, 62]}, "c": {"300 K": [0.063, 0.65, 7.4, 71], "600 K": [0.071, 0.71, 7.3, 70], "900 K": [0.072, 0.72, 7.3, 69]}}, "fermi_level_above_the_conduction_band_bottom_eV": {"300 K": [-0.06, 0.01, 0.11, 0.39], "600 K": [-0.19, -0.07, 0.08, 0.38], "900 K": [-0.35, -0.16, 0.03, 0.37]}, "conductivity_mass_in_electron_masses": {"300 K": [0.37, 0.37, 0.38, 0.43], "600 K": [0.38, 0.39, 0.39, 0.43], "900 K": [0.4, 0.4, 0.4, 0.44]}, "seebeck_mass_in_electron_masses": {"300 K": [0.68, 0.71, 0.9, 1.0], "600 K": [0.85, 0.86, 0.93, 1.0], "900 K": [0.93, 0.93, 0.95, 1.0]}, "highest_power_factor_over_relaxation_time_1e10_W_per_m_K2_s": {"300 K": 9.4, "600 K": 28, "900 K": 52}, "doping_at_that_power_factor_per_cm3": {"300 K": 1e+20, "600 K": 3e+20, "900 K": 5e+20}, "seebeck_coefficient_at_that_power_factor_microvolt_per_K": {"300 K": -99, "600 K": -123, "900 K": -130}, "with_a_coefficient_of_at_least_100_microvolt_per_K": {"highest_power_factor_over_relaxation_time_1e10_W_per_m_K2_s": {"300 K": 9.4}, "doping_at_that_power_factor_per_cm3": {"300 K": 1e+20}, "seebeck_coefficient_at_that_power_factor_microvolt_per_K": {"300 K": -101}}, "gap_of_these_bands_eV": 4.69}, "structure": {"cell": {"a": 4.501, "c": 8.716}, "sites": [["Mg", "2a", 0, 0, 0], ["Al", "4d", 0, 0.5, 0.25], ["Ge", "2b", 0, 0, 0.5], ["N", "8i", 0.2318, 0.2318, 0.3687]], "relaxed_in": "r²SCAN", "starting_structure": "a calculated one from the Alexandria database"}, "ground_state": {"method": "r²SCAN", "program": "dft", "energy_above_hull_meV_per_atom": 38, "magnetic_order": "none"}, "notes_on_the_results": {"notes": ["The bands are r²SCAN's, corrected by a fit to HSE06's own levels at 80 k-points. Near the edges the fit misses a point that is left out of it by about 4 meV, on average.", "The bands have a gap of 4.69 eV, against a gap of 3.94 eV in r²SCAN with spin–orbit coupling.", "Within 0.3 eV of their bottom, the conduction bands have minima at Γ (one valley), at Γ (one valley, 0.03 eV higher), at the zone-boundary point k = (0, 0, 1) (one valley, 0.06 eV higher) and at the zone-boundary point k = (0, 0, 1) (one valley, 0.08 eV higher). Here k is in the reciprocal axes of the conventional cell. Valleys with a barrier of under 15 meV between them count as one.", "The highest power factor is sought among the dopings of 10¹⁷ to 10²¹ per cm³ that give the coefficient the carriers' own sign, and leave the Fermi level within 0.5 eV of the gap. At 300 K its coefficient is under 100 μV/K in size, so the carriers' own conduction of heat would leave a poor thermoelectric."]}, "run_times": {"this_property": ["r²SCAN+SOC single point with band energies, 3 runs (8 atoms, 5×5×5 k-mesh): from 10 s (bands at 50 k-points) to 14 s (bands at 174 k-points) on 16 vCPUs (AMD EPYC), summing to 35 s.", "r²SCAN+SOC single point with band energies, 3 runs (8 atoms, 5×5×5 k-mesh): from 8 s (bands at 3 k-points) to 11 s (bands at 18 k-points) on 4 vCPUs (AMD EPYC), summing to 29 s.", "Gaussian-process model of a hybrid's correction to the bands, 4 runs: 2 to 4 s each on 4 vCPUs (AMD EPYC), summing to 11 s.", "HSE06+SOC single point with band energies, 3 runs (8 atoms, 75 k-points, light settings): from 31 s to 37 s (both of those: bands at 20 k-points) on 16 vCPUs (AMD EPYC), summing to 1.7 min.", "BoltzTraP2, band interpolation and Boltzmann transport (8 atoms, 16 bands, 297 irreducible k-points): 30 s on 4 vCPUs (AMD EPYC).", "BoltzTraP2, band interpolation and search for valleys (8 atoms, 16 bands, 297 irreducible k-points): 32 s on 4 vCPUs (AMD EPYC).", "Together these used 43 vCPU-minutes."]}}